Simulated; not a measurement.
{"series": "The ions of RhFₙCl, in the gas", "what_changes": "the number of F ligands, n", "about": "These values are gathered from the members' own records, and the series may have further members that aren't given here. A pair of members is compared in the methods that have both. The methods disagree on it if two put it in opposite orders, each by more than any stated margin, and it's otherwise too close to tell if one is within that margin. Signs are counted likewise. A percentage is null where the mean size is within the margin. Agreement between methods doesn't show that they're right.", "quantities": [{"quantity": "the vertical ionisation energy, in eV", "methods_and_checks": ["Single points in PySCF, in a triple-zeta basis with diffuse functions (quadruple zeta for CCSD(T)), on ωB97X-D3(BJ) structures, with a shared spin–orbit shift and, unless the value is vertical, zero-point energy. A member may never have been made. The check that follows covers only the members that are marked as within it. On 24 measured vertical ionisation energies of transition metals' compounds (d⁰ and d¹⁰ halides and oxides, metallocenes and two carbonyls), ωB97M-V is off by a mean of 0.22 eV (2.3%), which passes the limit of 5% that was set beforehand, as do its trends."], "members": [{"member": "RhCl", "ωB97M-V": 9.14, "PBE0-D3(BJ)": 9.0, "r²SCAN-D4": 8.88, "B2GP-PLYP-D3(BJ)": 9.08, "CCSD(T)": 9.07}, {"member": "RhFCl", "ωB97M-V": 10.81, "PBE0-D3(BJ)": 10.46, "r²SCAN-D4": 10.03, "B2GP-PLYP-D3(BJ)": 10.47, "CCSD(T)": 10.57}, {"member": "RhF2Cl", "ωB97M-V": 11.12, "PBE0-D3(BJ)": 10.89, "r²SCAN-D4": 10.5, "B2GP-PLYP-D3(BJ)": 11.18, "CCSD(T)": 11.02}], "agreement": {"margin": 0.05, "all methods": {"on_each_member's_sign": {"agree": 3, "disagree": 0}, "on_each_pair's_order": {"agree": 3, "disagree": 0}}, "PBE0-D3(BJ) against ωB97M-V": {"on_each_member's_sign": {"agree": 3, "disagree": 0}, "on_each_pair's_order": {"agree": 3, "disagree": 0}, "mean_difference": -0.24, "mean_absolute_difference_as_percent_of_the_mean_size": 2.3, "mean_absolute_difference_in_changes_between_members_as_percent_of_their_mean_size": 10.6}, "r²SCAN-D4 against ωB97M-V": {"on_each_member's_sign": {"agree": 3, "disagree": 0}, "on_each_pair's_order": {"agree": 3, "disagree": 0}, "mean_difference": -0.553, "mean_absolute_difference_as_percent_of_the_mean_size": 5.3, "mean_absolute_difference_in_changes_between_members_as_percent_of_their_mean_size": 26.3}, "B2GP-PLYP-D3(BJ) against ωB97M-V": {"on_each_member's_sign": {"agree": 3, "disagree": 0}, "on_each_pair's_order": {"agree": 3, "disagree": 0}, "mean_difference": -0.113, "mean_absolute_difference_as_percent_of_the_mean_size": 1.5, "mean_absolute_difference_in_changes_between_members_as_percent_of_their_mean_size": 20.2}, "CCSD(T) against ωB97M-V": {"on_each_member's_sign": {"agree": 3, "disagree": 0}, "on_each_pair's_order": {"agree": 3, "disagree": 0}, "mean_difference": -0.137, "mean_absolute_difference_as_percent_of_the_mean_size": 1.3, "mean_absolute_difference_in_changes_between_members_as_percent_of_their_mean_size": 8.6}}}, {"quantity": "the adiabatic ionisation energy, in eV", "methods_and_checks": ["Single points in PySCF, in a triple-zeta basis with diffuse functions (quadruple zeta for CCSD(T)), on ωB97X-D3(BJ) structures, with a shared spin–orbit shift and, unless the value is vertical, zero-point energy. A member may never have been made. Each ion has the lowest form that any start reached. Other isomers weren't searched for, and may lie lower. The check that follows covers only the members that are marked as within it. On 23 measured adiabatic ionisation energies of transition metals' compounds (small oxides, carbonyls, Cp compounds and three monofluorides), ωB97M-V is off by a mean of 0.22 eV (2.9%), which passes the limit of 5% that was set beforehand, as do its trends."], "members": [{"member": "RhCl", "ωB97M-V": 9.02, "PBE0-D3(BJ)": 8.91, "r²SCAN-D4": 8.78, "B2GP-PLYP-D3(BJ)": 9.05, "CCSD(T)": 8.95}, {"member": "RhFCl", "note": "The methods disagree on the spin of RhFCl⁺: the quintet is lower in r²SCAN-D4, by up to 0.16 eV. The relaxed RhFCl⁺ is taken as the triplet in every method. In r²SCAN-D4 the adiabatic ionisation energy is above the vertical one, by up to 0.17 eV in electronic energy, which a method's own lowest structures and states couldn't give. These are single points on ωB97X-D3(BJ)'s, so at least one of the two values is poor there.", "ωB97M-V": 10.59, "PBE0-D3(BJ)": 10.44, "r²SCAN-D4": 10.23, "B2GP-PLYP-D3(BJ)": 10.44, "CCSD(T)": 10.55}, {"member": "RhF2Cl", "ωB97M-V": 11.06, "PBE0-D3(BJ)": 10.82, "r²SCAN-D4": 10.48, "B2GP-PLYP-D3(BJ)": 11.04, "CCSD(T)": 10.95}], "agreement": {"margin": 0.05, "all methods": {"on_each_member's_sign": {"agree": 3, "disagree": 0}, "on_each_pair's_order": {"agree": 3, "disagree": 0}}, "PBE0-D3(BJ) against ωB97M-V": {"on_each_member's_sign": {"agree": 3, "disagree": 0}, "on_each_pair's_order": {"agree": 3, "disagree": 0}, "mean_difference": -0.167, "mean_absolute_difference_as_percent_of_the_mean_size": 1.6, "mean_absolute_difference_in_changes_between_members_as_percent_of_their_mean_size": 6.4}, "r²SCAN-D4 against ωB97M-V": {"on_each_member's_sign": {"agree": 3, "disagree": 0}, "on_each_pair's_order": {"agree": 3, "disagree": 0}, "mean_difference": -0.393, "mean_absolute_difference_as_percent_of_the_mean_size": 3.8, "mean_absolute_difference_in_changes_between_members_as_percent_of_their_mean_size": 16.7}, "B2GP-PLYP-D3(BJ) against ωB97M-V": {"on_each_member's_sign": {"agree": 3, "disagree": 0}, "on_each_pair's_order": {"agree": 3, "disagree": 0}, "mean_difference": -0.0467, "mean_absolute_difference_as_percent_of_the_mean_size": 0.7, "mean_absolute_difference_in_changes_between_members_as_percent_of_their_mean_size": 8.8}, "CCSD(T) against ωB97M-V": {"on_each_member's_sign": {"agree": 3, "disagree": 0}, "on_each_pair's_order": {"agree": 3, "disagree": 0}, "mean_difference": -0.0733, "mean_absolute_difference_as_percent_of_the_mean_size": 0.7, "mean_absolute_difference_in_changes_between_members_as_percent_of_their_mean_size": 3.4}}}, {"quantity": "the adiabatic electron affinity, in eV", "methods_and_checks": ["Single points in PySCF, in a triple-zeta basis with diffuse functions (quadruple zeta for CCSD(T)), on ωB97X-D3(BJ) structures, with a shared spin–orbit shift and, unless the value is vertical, zero-point energy. A member may never have been made. Each ion has the lowest form that any start reached. Other isomers weren't searched for, and may lie lower. The check that follows covers only the members that are marked as within it. On 36 measured adiabatic electron affinities of transition metals' compounds (mostly oxides and carbonyls, with only two halides), ωB97M-V is off by a mean of 0.20 eV (9.8%), which passes the limit of 12% that was set beforehand, as do its trends."], "members": [{"member": "RhCl", "note": "In ωB97M-V, RhCl⁻ is a mixture of spins (⟨S²⟩ is 1.00, against 0.75 for a pure doublet), and no energy is corrected for that.", "ωB97M-V": 1.52, "PBE0-D3(BJ)": 1.5, "r²SCAN-D4": 1.64, "B2GP-PLYP-D3(BJ)": 1.41, "CCSD(T)": 1.58}, {"member": "RhFCl", "ωB97M-V": 2.94, "PBE0-D3(BJ)": 2.8, "r²SCAN-D4": 2.9, "B2GP-PLYP-D3(BJ)": 3.01, "CCSD(T)": 3.01}, {"member": "RhF2Cl", "note": "The quartet of RhF2Cl⁻ lies too close to its doublet to be sure of its spin.", "ωB97M-V": 3.85, "PBE0-D3(BJ)": 3.51, "r²SCAN-D4": 3.26, "B2GP-PLYP-D3(BJ)": 3.61, "CCSD(T)": 3.69}], "agreement": {"margin": 0.05, "all methods": {"on_each_member's_sign": {"agree": 3, "disagree": 0}, "on_each_pair's_order": {"agree": 3, "disagree": 0}}, "PBE0-D3(BJ) against ωB97M-V": {"on_each_member's_sign": {"agree": 3, "disagree": 0}, "on_each_pair's_order": {"agree": 3, "disagree": 0}, "mean_difference": -0.167, "mean_absolute_difference_as_percent_of_the_mean_size": 6.0, "mean_absolute_difference_in_changes_between_members_as_percent_of_their_mean_size": 13.7}, "r²SCAN-D4 against ωB97M-V": {"on_each_member's_sign": {"agree": 3, "disagree": 0}, "on_each_pair's_order": {"agree": 3, "disagree": 0}, "mean_difference": -0.17, "mean_absolute_difference_as_percent_of_the_mean_size": 9.0, "mean_absolute_difference_in_changes_between_members_as_percent_of_their_mean_size": 30.5}, "B2GP-PLYP-D3(BJ) against ωB97M-V": {"on_each_member's_sign": {"agree": 3, "disagree": 0}, "on_each_pair's_order": {"agree": 3, "disagree": 0}, "mean_difference": -0.0933, "mean_absolute_difference_as_percent_of_the_mean_size": 5.1, "mean_absolute_difference_in_changes_between_members_as_percent_of_their_mean_size": 13.3}, "CCSD(T) against ωB97M-V": {"on_each_member's_sign": {"agree": 3, "disagree": 0}, "on_each_pair's_order": {"agree": 3, "disagree": 0}, "mean_difference": -0.01, "mean_absolute_difference_as_percent_of_the_mean_size": 3.5, "mean_absolute_difference_in_changes_between_members_as_percent_of_their_mean_size": 9.9}}}, {"quantity": "the peak of the total cross section for ionisation by electrons, in Å²", "methods_and_checks": ["The binary-encounter-Bethe (BEB) model, on PySCF's Hartree–Fock orbitals with its threshold moved to DFT's ionisation energy, or on G₀W₀'s levels from ωB97X-D3(BJ). Both have core potentials beyond Ne. On 1 measured peak cross section of a transition metal's compound, BEB on Hartree–Fock's levels is off by 0.30 Å² (2.0%), but that is too few to judge."], "members": [{"member": "RhCl", "BEB on Hartree–Fock's levels": 9.35, "BEB on G₀W₀'s levels": 10.6}, {"member": "RhFCl", "BEB on Hartree–Fock's levels": 8.47, "BEB on G₀W₀'s levels": 9.9}, {"member": "RhF2Cl", "BEB on Hartree–Fock's levels": 8.61, "BEB on G₀W₀'s levels": 10.7}], "agreement": {"BEB on G₀W₀'s levels against BEB on Hartree–Fock's levels": {"on_each_member's_sign": {"agree": 3, "disagree": 0}, "on_each_pair's_order": {"agree": 2, "disagree": 1}, "mean_difference": 1.59, "mean_absolute_difference_as_percent_of_the_mean_size": 18.0, "mean_absolute_difference_in_changes_between_members_as_percent_of_their_mean_size": 95.5}}}, {"quantity": "the mean static electronic polarisability, in Å³", "methods_and_checks": ["ωB97M-V without its VV10 term, in PySCF, with all electrons in x2c-TZVPPall and diffuse functions. The polarisability is the electronic part alone, from the dipole in small static fields. The check that follows covers only the members that are marked as within it. On 16 measured polarisabilities (of hydrides, halides, three metallocenes and OsO4), ωB97M-V is off by a mean of 0.31 Å³ (3.6%), which passes the limit of 6% that was set beforehand, as do its trends."], "members": [{"member": "RhCl", "ωB97M-V": 7.9}, {"member": "RhFCl", "ωB97M-V": 7.0}, {"member": "RhF2Cl", "ωB97M-V": 7.65}]}]}